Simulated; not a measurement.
{"formula": "C6H18N8O6S2", "space_group": "P-1", "property": "spin–orbit splittings at the band edges", "method": {"name": "r²SCAN with spin–orbit coupling", "program": "dft", "known_error": "In our tests on 11 semiconductors with no atom heavier than tellurium, r²SCAN's split-off energies were typically 5% under the measured ones (in Carrier and Wei, arXiv:cond-mat/0403409), while its gaps are usually too narrow, and its spin splittings have had only one test against measurement (Sakano et al., arXiv:1205.3005)."}, "notes": ["The bands, and so the gap, were made self-consistent with spin–orbit coupling, with no atom moved.", "The crystal has an inversion, which with time reversal keeps every level twofold, so no band's spins are split.", "Coordinates of k are in the reciprocal axes of the conventional cell.", "The remaining notes are on the crystal's structure and ground state.", "In a crystal of molecules, the gap in r²SCAN+rVV10 was typically 35 to 45% narrower than by G₀W₀ in our tests."], "structure": {"cell": {"a": 6.879, "b": 7.111, "c": 7.816, "alpha": 112.18, "beta": 90.66, "gamma": 91.78}, "sites": [["C", "2i", 0.0625, 0.4475, 0.0519], ["C", "2i", 0.2081, 0.0979, 0.4413], ["C", "2i", 0.2826, 0.9162, 0.6508], ["H", "2i", 0.1036, 0.3794, 0.5843], ["H", "2i", 0.1155, 0.3095, 0.3436], ["H", "2i", 0.1981, 0.2016, 0.7251], ["H", "2i", 0.2391, 0.0741, 0.9234], ["H", "2i", 0.3243, 0.8258, 0.8614], ["H", "2i", 0.3473, 0.7286, 0.3917], ["H", "2i", 0.3868, 0.6383, 0.5733], ["H", "2i", 0.363, 0.5074, 0.8597], ["H", "2i", 0.426, 0.3991, 0.123], ["O", "2i", 0.0036, 0.4455, 0.2008], ["O", "2i", 0.2178, 0.3695, 0.9739], ["O", "2i", 0.4525, 0.5759, 0.8037], ["N", "2i", 0.1458, 0.2791, 0.4587], ["N", "2i", 0.2287, 0.0774, 0.6091], ["N", "2i", 0.271, 0.9383, 0.8256], ["N", "2i", 0.3413, 0.7449, 0.5266], ["S", "2i", 0.2544, 0.9176, 0.2351]], "relaxed_in": "r²SCAN+rVV10", "starting_structure": "a measured one from the Crystallography Open Database"}, "values": {"r²SCAN_gap_without_the_coupling_eV": 3.31, "r²SCAN_gap_with_the_coupling_eV": 3.31, "valence_top_at": "zone-boundary point k = (0.5, 0, 0)", "conduction_bottom_at": "zone-boundary point k = (0.5, 0, 0)", "valence_spin_splitting_meV": 0, "valence_spin_splitting_coefficient_α_eV_Å": 0, "conduction_spin_splitting_meV": 0, "conduction_spin_splitting_coefficient_α_eV_Å": 0}, "ground_state": {"method": "r²SCAN+rVV10", "program": "dft", "energy_above_hull_meV_per_atom": 60, "magnetic_order": "none"}, "notes_on_the_results": {"notes": ["Without the coupling, neither edge is a threefold level that lies clear of the other bands, so no split-off energy is given."]}, "run_times": {"this_property": ["r²SCAN single point, 2 runs (40 atoms): 8 s (32 k-points) and 11 s (120 k-points) on 16 vCPUs (AMD EPYC).", "r²SCAN single point with band energies, 3 runs (40 atoms, 32 k-points): from 6 s (bands at 38 k-points) to 19 s (bands at 126 k-points) on 16 vCPUs (AMD EPYC), summing to 34 s.", "r²SCAN+SOC single point with band energies (40 atoms, 32 k-points, with a search for the band edges over many further k-points): 19 s on 16 vCPUs (AMD EPYC).", "Together these used 19 vCPU-minutes."]}}